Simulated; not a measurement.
{"reaction": "Te(OEt)2 → Te(OH)(OEt) + C2H4", "what": "Loss of an alkene from OEt in diethoxotellurium, in the gas", "ligands": {"OEt": "ethoxo", "OH": "hydroxo"}, "about": "Each species is calculated as one uncharged molecule in vacuum, in its lowest form found, whatever its form in a real solid, liquid or vapour. Molecules are chosen to fill series, and some have never been made.", "series": ["Loss of an alkene from OEt in M(OEt)2, in the gas", "Loss of an alkene from X in TeX2, in the gas"], "method": {"program": "The DFT code, in Gaussian basis sets, with all electrons and scalar relativity (X2C).", "structures": "Shapes, conformers and spins were searched with the learned potential OrbMol-v2. The lowest few of each spin were then relaxed in PBE0-D3(BJ), which also gave the harmonic vibrations. That used x2c-TZVPPall on C and H, and the energies' basis on other atoms.", "energies": "Single points on those structures, each with a search for lower electronic states, in x2c-TZVPPall (quadruple zeta from K on) with added diffuse functions, and with no counterpoise correction. Open shells are unrestricted, and so is a singlet where that lowers it. Each species has the spin that is lowest in ωB97M-V, which is the main method. ωB97M(2) is a double hybrid.", "CCSD(T)": "On restricted Hartree–Fock orbitals, in x2c-TZVPPall, plus MP2's change on going to x2c-QZVPPall with added diffuse functions. Hf to Hg instead have cc-pwCVTZ-PP and cc-pwCVQZ-PP, with core potentials. The valence is correlated, with any shells just under it, and the rest is frozen. It isn't extrapolated to a complete basis.", "thermal_terms": "An ideal gas at 1 bar, of rigid rotors with PBE0-D3(BJ)'s unscaled harmonic vibrations. The entropy of modes under about 100 cm⁻¹ is damped by Grimme's formula. Only one conformer counts, so entropies and free energies of floppy molecules are rough. All the methods share these terms, and the spin–orbit shift.", "charges_and_bond_orders": "Intrinsic charges and spin populations come from the DFT code's own form of intrinsic atomic orbitals, and bond orders are Wiberg–Mayer indices in similar orbitals.", "spin_orbit_coupling": "Its shift is that of self-consistent two-component PBE0, in a triple-zeta basis with spin–orbit core potentials on heavy atoms. A light degenerate radical has its first-order lowering instead, and a free F, Cl or Br atom has its hydride's shift plus that lowering (an atom's from the DFT code's built-in PBE atom)."}, "check_against_measurements": "This kind of step is unchecked, as the check had no such case. On 16 measured enthalpies of reductive elimination (of H2, CH4, SiH4 or a halogen, mostly from groups 13 and 14), ωB97M-V is off by a mean of 11 kJ/mol (3.7%), and passes the marks that were set beforehand.", "check_of_the_search": "Of 139 random reactions that were searched again, with 2.5 times the effort and other random starts, 0 of 263 species and 2 of 32 saddles came out over 4 kJ/mol lower. The largest fall in a barrier was 41 kJ/mol (13%). The reaction enthalpies moved by a mean of 0.1 kJ/mol (0.04%). That leaves out 1 whose repeat hadn't ended.", "products_less_reactants": {"enthalpy_at_298_K_kJ_per_mol": {"ωB97M-V": 63.1, "PBE0-D3(BJ)": 75.7, "r²SCAN-D4": 69.5, "ωB97M(2)": 66.2, "CCSD(T)": 61.0}, "agreement": "The 5 values agree on its sign. They span 15 kJ/mol, or 23% of ωB97M-V's.", "its_parts_kJ_per_mol": {"ωB97M-V electronic energy": 74.1, "spin–orbit shift": 0.0, "PBE0-D3(BJ) zero-point energy": -14.1, "heating to 298 K": 3.2}, "PBE0-D3(BJ)_entropy_at_298_K_J_per_mol_K": 170, "ωB97M-V_Gibbs_energy_at_1_bar_kJ_per_mol": {"298 K": 12, "500 K": -24, "700 K": -60}, "D3(BJ)_dispersion's_part_of_PBE0's_value_kJ_per_mol": 11.0}, "barrier": {"path": "One step, in the reactant's spin, in which a hydrogen moves from the alkyl group's second carbon to the ligand's donor atom, whose bond to that group breaks. No other mechanism was searched, and one may be faster.", "search": "It's the lowest found in 40 tries with the learned potential OrbMol-v2, refined in PBE0-D3(BJ). Only the potential's own saddle, which lies close by, was followed downhill to both sides.", "check_against_measurements": "This kind of step is unchecked, as the check had no such case. A check on 9 measured activation energies (of β-hydride elimination from alkyls of B, Al and Ga, and of the decay of SiH4, Si2H6 and GeH4) missed its marks, as only 5 gave a saddle in PBE0. With ωB97M-V added for such saddles, 9 of the same cases give one, and ωB97M-V is off by a mean of 10 kJ/mol (6.3%), and most on Si2H6, whose saddle lies under its products. Its changes between like molecules are 83% off, and too few are clear for a verdict.", "from_the_separate_reactants_to_the_saddle_without_tunnelling": {"enthalpy_at_298_K_kJ_per_mol": {"ωB97M-V": 248.8, "PBE0-D3(BJ)": 237.5, "r²SCAN-D4": 217.8, "ωB97M(2)": 246.9, "CCSD(T)": 246.7}, "agreement": "The 5 values agree on its sign. They span 31 kJ/mol, or 12% of ωB97M-V's.", "its_parts_kJ_per_mol": {"ωB97M-V electronic energy": 270.5, "spin–orbit shift": 0.2, "PBE0-D3(BJ) zero-point energy": -23.3, "heating to 298 K": 1.4}, "PBE0-D3(BJ)_entropy_at_298_K_J_per_mol_K": 19, "ωB97M-V_Gibbs_energy_at_1_bar_kJ_per_mol": {"298 K": 243, "500 K": 239, "700 K": 235}, "D3(BJ)_dispersion's_part_of_PBE0's_value_kJ_per_mol": 4.1}, "saddle_in_PBE0-D3(BJ)": {"imaginary_wavenumber_cm⁻¹": 1683, "breaking": [{"bond": "C–H", "length_Å": 1.393, "order": 0.4}, {"bond": "O–C", "length_Å": 1.909, "order": 0.47}], "forming": [{"bond": "O–H", "length_Å": 1.248, "order": 0.41}], "moving_hydrogen's_intrinsic_charge_e": 0.33, "centre's_intrinsic_charge_e": 0.8, "atoms_Å": "Te 0.000 0.000 0.000; C -0.647 2.413 -3.457; C -0.328 2.915 -2.185; O -0.018 1.130 -1.580; H -1.687 2.391 -3.760; H -0.389 1.231 -2.768; H 0.084 2.503 -4.251; H -1.103 3.176 -1.477; H 0.658 3.303 -1.967; C -4.189 -0.476 0.099; C -2.787 -0.650 -0.428; O -1.906 0.100 0.397; H -4.262 -0.838 1.125; H -4.477 0.576 0.085; H -4.896 -1.036 -0.518; H -2.499 -1.708 -0.425; H -2.721 -0.294 -1.464"}}, "rates": {"method": "Transition-state theory for this one path, with no tunnelling or recrossing. It's capped where the step or its reverse would outrun the collisions of hard spheres 5 Å across. It's the forward rate alone, in the high-pressure limit, so a small molecule at a reactor's pressure can be far slower, and a surface far faster. The rates aren't checked against measurements, and an error of 10 kJ/mol changes one 8-fold at 300 °C. The methods share their entropies, whose error can be tenfold too, and isn't in the spread.", "200 °C": {"log10_of_the_rate_per_s": {"ωB97M-V": -13.5, "PBE0-D3(BJ)": -12.2, "r²SCAN-D4": -10.1, "ωB97M(2)": -13.3, "CCSD(T)": -13.3}, "spread_across_methods_in_powers_of_ten": 3.4, "in_ωB97M-V": {"set_by": "the saddle", "ΔH_kJ_per_mol": 250, "log10_of_the_prefactor_of_exp(−ΔH/RT)_per_s": 14.1}}, "300 °C": {"log10_of_the_rate_per_s": {"ωB97M-V": -8.6, "PBE0-D3(BJ)": -7.6, "r²SCAN-D4": -5.8, "ωB97M(2)": -8.4, "CCSD(T)": -8.4}, "spread_across_methods_in_powers_of_ten": 2.8, "in_ωB97M-V": {"set_by": "the saddle", "ΔH_kJ_per_mol": 250, "log10_of_the_prefactor_of_exp(−ΔH/RT)_per_s": 14.2}}, "400 °C": {"log10_of_the_rate_per_s": {"ωB97M-V": -5.1, "PBE0-D3(BJ)": -4.3, "r²SCAN-D4": -2.7, "ωB97M(2)": -5.0, "CCSD(T)": -5.0}, "spread_across_methods_in_powers_of_ten": 2.4, "in_ωB97M-V": {"set_by": "the saddle", "ΔH_kJ_per_mol": 251, "log10_of_the_prefactor_of_exp(−ΔH/RT)_per_s": 14.3}}}, "species": [{"species": "Te(OEt)2", "name": "diethoxotellurium", "formula": "C4H10O2Te", "spin": "singlet", "starts_relaxed": {"by the learned potential": 36, "by DFT, until clearly higher": 3}, "in_PBE0-D3(BJ)": {"bonds_to_the_centre": [{"ligand": "OEt", "count": 2, "distances_Å": {"Te–O": 1.944}, "bond_order": 0.82, "relaxed_force_constant_N_per_m": 321, "ligand's_intrinsic_charge_e": -0.42}], "angles_degrees": {"O–Te–O": [101]}, "centre's_charge_e": {"intrinsic": 0.83, "Bader": 1.12}, "dipole_moment_D": 0.18, "highest_filled_level_eV": -6.04, "orbital_gap_eV": 4.71, "zero_point_energy_kJ_per_mol": 369.0, "entropy_at_298_K_J_per_mol_K": 410, "strongest_harmonic_infrared_bands_[cm⁻¹,km/mol]": [[568, 70], [905, 65], [1078, 171], [1089, 82], [3023, 105]], "atoms_Å": "Te 0.000 0.000 0.000; C -1.350 2.585 -2.057; C 0.051 2.022 -2.093; O 0.078 0.620 -1.841; H -1.789 2.471 -1.064; H -1.989 2.068 -2.775; H -1.335 3.647 -2.308; H 0.693 2.547 -1.376; H 0.491 2.145 -3.086; C -3.060 -0.960 -1.566; C -2.718 -1.038 -0.098; O -1.915 0.059 0.330; H -3.567 -0.021 -1.792; H -2.158 -1.018 -2.178; H -3.719 -1.785 -1.844; H -3.623 -0.987 0.514; H -2.215 -1.985 0.129"}}, {"species": "Te(OH)(OEt)", "name": "ethoxo(hydroxo)tellurium", "formula": "C2H6O2Te", "spin": "singlet", "starts_relaxed": {"by the learned potential": 32, "by DFT, until clearly higher": 3}, "in_PBE0-D3(BJ)": {"bonds_to_the_centre": [{"ligand": "OH", "count": 1, "distances_Å": {"Te–O": 1.955}, "bond_order": 0.82, "relaxed_force_constant_N_per_m": 326, "ligand's_intrinsic_charge_e": -0.42}, {"ligand": "OEt", "count": 1, "distances_Å": {"Te–O": 1.938}, "bond_order": 0.83, "relaxed_force_constant_N_per_m": 332, "ligand's_intrinsic_charge_e": -0.41}], "angles_degrees": {"O–Te–O": [100]}, "centre's_charge_e": {"intrinsic": 0.83, "Bader": 1.12}, "dipole_moment_D": 0.32, "highest_filled_level_eV": -6.12, "orbital_gap_eV": 4.65, "zero_point_energy_kJ_per_mol": 220.7, "entropy_at_298_K_J_per_mol_K": 361, "strongest_harmonic_infrared_bands_[cm⁻¹,km/mol]": [[418, 72], [582, 62], [624, 63], [1083, 126], [3875, 102]], "atoms_Å": "Te 0.000 0.000 0.000; O -1.954 0.030 -0.007; H -2.264 0.214 0.884; C -1.162 -3.278 -0.743; C 0.250 -2.871 -0.398; O 0.291 -1.828 0.574; H -1.150 -4.120 -1.439; H -1.703 -2.453 -1.211; H -1.705 -3.576 0.154; H 0.794 -2.567 -1.300; H 0.794 -3.705 0.055"}}, {"species": "C2H4", "name": "ethylene", "formula": "C2H4", "smiles": "C=C", "spin": "singlet"}], "run_times": ["search over shapes, conformers and spins, with the learned potential OrbMol-v2, 3 runs (6 to 17 atoms): 14 to 132 s each on 4 vCPUs (AMD EPYC).", "PBE0-D3(BJ) relaxations and vibrations, in the DFT code (17 atoms): 252 s on 8 vCPUs (AMD EPYC).", "single points in four functionals, with PBE0's charges and bond orders, in the DFT code, 2 runs (17 atoms): 191 to 202 s each on 8 vCPUs (AMD EPYC).", "PBE0-D3(BJ) relaxations and vibrations, in the DFT code, 2 runs (6 to 11 atoms): 10 to 282 s each on 4 vCPUs (AMD EPYC).", "single points in four functionals, with PBE0's charges and bond orders, in the DFT code, 2 runs (6 to 11 atoms): 17 to 177 s each on 4 vCPUs (AMD EPYC).", "PBE0 single points without and with spin–orbit coupling, in the DFT code, 4 runs (6 to 17 atoms): 3 to 24 s each on 4 vCPUs (AMD EPYC).", "CCSD(T) in a triple-zeta basis, and MP2 in a quadruple-zeta one, in the DFT code, 3 runs (11 to 17 atoms): 45 to 293 s each on 16 vCPUs (AMD EPYC, Intel Xeon).", "CCSD(T) in a triple-zeta basis, and MP2 in a quadruple-zeta one, in the DFT code (6 atoms): 5 s on 4 vCPUs (AMD EPYC).", "search for the saddle point, with the learned potential OrbMol-v2 (17 atoms): 440 s on 4 vCPUs (AMD EPYC).", "PBE0-D3(BJ) saddle search and vibrations, in the DFT code (17 atoms): 137 s on 8 vCPUs (AMD EPYC)."]}